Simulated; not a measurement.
{"formula": "SrFe6Ge6", "space_group": "P6/mmm", "property": "orbital make-up of the electronic states", "method": {"name": "r²SCAN, with Löwdin's projections of the states", "program": "our DFT code", "known_error": "In our tests on 61 crystals, our DFT code and VASP agreed within 0.05 eV on a centre and 1 point on a share nine times in ten, but another choice of orbitals often changes a share by 10 to 60% of itself, and typically moves a centre by 0.1 eV, or by 0.3 for an early metal's d and 0.7 for a metal's p."}, "notes": ["Our DFT code projects the states on free atoms' orbitals, made orthogonal by Löwdin's method, and our own script averages over energy, so counts and shares are approximate.", "A shell's centre is the mean energy of the middle 80% of its filled states, over all its element's atoms, and its marks are the means around their 10% and 90% points. Its count includes its share of the bonds, so a formally empty shell has one too.", "Energies are from the Fermi level, and states are counted down to −12 eV, or −17 for Ge 4s and Ge 4p. A shell may have gaps between its marks, so its centre is a mean and needn't be a level. Weight in a distant band can pull a mark far out, and the centre too.", "Densities of states are of both spins, and are converged to about 5%, except beside narrow peaks and in dips. Those at the Fermi level are averaged over about 0.1 eV, so beside a steep edge they take in its tail.", "The rest of the states lies in shells that aren't named, such as most elements' outer s, or in no orbital, as between the atoms. Most metals' empty p shells aren't projected on, so their neighbours' counts and shares take in part of that weight.", "The empty d shell of Sr is projected on for the shares, and not for the counts.", "The d shell of Sr is wide enough to take in part of the neighbours' states, so its weight at the Fermi level can be too high.", "The remaining notes are on the crystal's structure and ground state.", "r²SCAN puts the magnetic metals Cr, Fe and Co too low in energy beside many of their compounds, so one that has been made can seem unstable, most of all where that element is among its competing phases.", "r²SCAN can give a metal moments that are too large, or that the real one lacks, and can choose the wrong order."], "structure": {"cell": {"a": 5.181, "c": 8.24}, "sites": [["Sr", "1a", 0, 0, 0], ["Fe", "6i", 0.5, 0, 0.253], ["Ge", "2c", "1/3", "2/3", 0], ["Ge", "2d", "1/3", "2/3", 0.5], ["Ge", "2e", 0, 0, 0.3501]], "relaxed_in": "r²SCAN", "starting_structure": "a guess, made by putting other elements into another crystal's structure, and relaxing or resizing it with learned potentials"}, "values": {"filled_shells": {"Fe 3d": {"electrons_per_atom": 6.8, "centre_eV": -2.82, "lower_mark_eV": -4.8, "upper_mark_eV": -0.9}, "Ge 4s": {"electrons_per_atom": 1.5, "centre_eV": -9.04, "lower_mark_eV": -11.6, "upper_mark_eV": -4.2}, "Ge 4p": {"electrons_per_atom": 3.0, "centre_eV": -3.7, "lower_mark_eV": -7.7, "upper_mark_eV": -1.1}}, "states_at_the_fermi_level_per_eV_per_atom": 0.26, "mean_states_per_eV_per_atom_in_ranges_from_the_fermi_level": {"−1.5 to 0 eV": 0.65, "−0.3 to 0 eV": 0.34, "0 to 0.3 eV": 0.31, "0 to 1.5 eV": 0.72}, "shares_at_the_fermi_level_percent": {"Fe 3d": 67, "Ge 4p": 19, "Sr 4d": 5, "Ge 4s": 4, "the rest": 5}, "states_at_the_fermi_level_per_eV_per_atom_of_its_element": {"Sr 4d": 0.18, "Fe 3d": 0.37, "Ge 4s": 0.022, "Ge 4p": 0.11}}, "ground_state": {"method": "r²SCAN", "program": "our DFT code", "energy_above_hull_meV_per_atom": 102, "magnetic_order": "antiferromagnetic"}, "notes_on_the_results": {"notes": ["Within 1.5 eV of the Fermi level the density of states, per eV and atom and averaged over about 0.1 eV, is highest (1.40) at +1.25 eV. Within 1.5 eV of the Fermi level it is lowest (0.25) at +0.05 eV."]}, "run_times": {"this_property": ["Our DFT code, r²SCAN single point with density of states, 2 runs (13 atoms, 320 k-points, 1,800-point k-mesh for the density of states, spin-polarised): 91 to 99 s each on 16 vCPUs (Intel Xeon).", "Of these, the runs added for the analysis of the shells (methods run: r²SCAN) used 24 vCPU-minutes.", "Of these, the runs added for the analysis of the Fermi level (methods run: r²SCAN) used 26 vCPU-minutes.", "A calculation may also rest on runs that weren't added for it."]}}